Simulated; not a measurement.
{"formula": "Ag3Cu3P2S8", "space_group": "P1", "property": "Seebeck coefficient against doping and temperature", "of": {"carriers": "holes"}, "method": {"name": "Boltzmann equation at a constant relaxation time, on r²SCAN's bands with spin–orbit coupling", "program": "The DFT code and BoltzTraP2 26.3.1"}, "notes": ["BoltzTraP2 interpolated the bands from 298 k-points that symmetry leaves distinct, and misses further points near the edges by about 1 meV.", "Each mass is that of one parabolic band with as many holes and the same conductivity or Seebeck coefficient.", "The values without an axis are for grains of all orientations side by side. In so low a symmetry the axes are the conductivity's principal ones, which are found anew at each doping and temperature.", "While one sign of carrier conducts, the coefficient depends on how the relaxation time changes with energy, and not on its length. The second set of values has scattering in proportion to the density of states, which in doped crystals missed measurements by more, nearly always falling short, and sometimes had the wrong sign.", "Doping only moves the Fermi level in the static crystal's bands, which is crude at 10²¹ per cm³. Phonon drag and polarons are left out, and whether the crystal can be so doped or so heated isn't calculated.", "The remaining notes are on the crystal's structure and ground state.", "r²SCAN puts Cu's and Ag's filled d levels too high, so such a compound's gap is typically 0.6 to 1.1 eV too narrow, and can close."], "caution": "Some of these results are doubtful; see the notes after them.", "values": {"net_doping_per_cm3": [1e+18, 1e+19, 1e+20, 1e+21], "seebeck_coefficient_microvolt_per_K": {"300 K": [489, 295, 132, 58], "600 K": [620, 423, 240, 114], "900 K": [707, 510, 318, 158]}, "seebeck_coefficient_with_scattering_by_density_of_states_microvolt_per_K": {"300 K": [423, 229, 60, -14], "600 K": [521, 324, 136, 2], "900 K": [591, 397, 204, 40]}, "seebeck_coefficient_by_axis_microvolt_per_K": {"best conducting": {"300 K": [491, 297, 137, 60], "600 K": [625, 428, 245, 110], "900 K": [707, 509, 316, 150]}, "second": {"300 K": [481, 286, 117, 75], "600 K": [592, 395, 210, 138], "900 K": [692, 495, 315, 178]}, "third": {"300 K": [499, 305, 146, 30], "600 K": [648, 452, 269, 93], "900 K": [726, 528, 325, 147]}}, "conductivity_over_relaxation_time_1e18_per_ohm_m_s": {"300 K": [0.03, 0.29, 2.7, 15], "600 K": [0.022, 0.22, 2.0, 13], "900 K": [0.015, 0.15, 1.4, 11]}, "conductivity_over_relaxation_time_by_axis_1e18_per_ohm_m_s": {"best conducting": {"300 K": [0.04, 0.4, 3.6, 23], "600 K": [0.03, 0.3, 2.8, 19], "900 K": [0.021, 0.21, 2.0, 15]}, "second": {"300 K": [0.033, 0.32, 2.8, 13], "600 K": [0.021, 0.2, 1.8, 11], "900 K": [0.013, 0.12, 1.2, 9.7]}, "third": {"300 K": [0.017, 0.17, 1.6, 9.0], "600 K": [0.014, 0.14, 1.4, 8.5], "900 K": [0.011, 0.11, 1.1, 7.3]}}, "undoped_seebeck_coefficient_microvolt_per_K": {"900 K": -506}, "undoped_seebeck_coefficient_with_scattering_by_density_of_states_microvolt_per_K": {"900 K": -797}, "undoped_seebeck_coefficient_by_axis_microvolt_per_K": {"best conducting": {"900 K": -484}, "second": {"900 K": -553}, "third": {"900 K": -488}}, "undoped_conductivity_over_relaxation_time_1e18_per_ohm_m_s": {"900 K": 0.00055}, "undoped_conductivity_over_relaxation_time_by_axis_1e18_per_ohm_m_s": {"best conducting": {"900 K": 0.0007}, "second": {"900 K": 0.00049}, "third": {"900 K": 0.00046}}, "undoped_carriers_of_each_sign_per_cm3": {"900 K": 7700000000000000.0}, "fermi_level_below_the_valence_band_top_eV": {"300 K": [-0.08, -0.02, 0.07, 0.21], "600 K": [-0.24, -0.12, 0.01, 0.18], "900 K": [-0.43, -0.26, -0.07, 0.14]}, "conductivity_mass_in_electron_masses": {"300 K": [0.95, 0.96, 1.1, 1.9], "600 K": [1.3, 1.3, 1.4, 2.2], "900 K": [1.9, 1.9, 2.0, 2.6]}, "seebeck_mass_in_electron_masses": {"300 K": [0.97, 0.98, 1.1, 2.0], "600 K": [1.3, 1.3, 1.4, 2.1], "900 K": [1.8, 1.8, 1.8, 2.2]}, "highest_power_factor_over_relaxation_time_1e10_W_per_m_K2_s": {"300 K": 5.1, "600 K": 17, "900 K": 27}, "doping_at_that_power_factor_per_cm3": {"300 K": 3e+20, "600 K": 1e+21, "900 K": 1e+21}, "seebeck_coefficient_at_that_power_factor_microvolt_per_K": {"300 K": 85, "600 K": 114, "900 K": 158}, "with_a_coefficient_of_at_least_100_microvolt_per_K": {"highest_power_factor_over_relaxation_time_1e10_W_per_m_K2_s": {"300 K": 5.0}, "doping_at_that_power_factor_per_cm3": {"300 K": 2e+20}, "seebeck_coefficient_at_that_power_factor_microvolt_per_K": {"300 K": 100}}, "gap_of_these_bands_eV": 1.46}, "structure": {"cell": {"a": 6.261, "b": 6.365, "c": 7.705, "alpha": 89.59, "beta": 89.63, "gamma": 89.48}, "sites": [["Ag", "1a", 0, 0, 0], ["Ag", "1a", 0.0079, 0.474, 0.7398], ["Ag", "1a", 0.4834, 0.2983, 0.4914], ["Cu", "1a", 0.0023, 0.4863, 0.2464], ["Cu", "1a", 0.4877, 0.8577, 0.7512], ["Cu", "1a", 0.494, 0.8416, 0.2468], ["P", "1a", 0.4944, 0.3482, 0.0019], ["P", "1a", 0.9805, 0.974, 0.4919], ["S", "1a", 0.313, 0.9351, 0.4967], ["S", "1a", 0.3624, 0.5026, 0.2161], ["S", "1a", 0.4001, 0.0326, 1.0012], ["S", "1a", 0.4005, 0.5022, 0.7772], ["S", "1a", 0.821, 0.363, 0.0141], ["S", "1a", 0.8521, 0.8471, 0.7159], ["S", "1a", 0.859, 0.8161, 0.278], ["S", "1a", 0.8894, 0.2846, 0.4752]], "relaxed_in": "r²SCAN", "starting_structure": "a calculated one from the Materials Project"}, "ground_state": {"method": "r²SCAN", "program": "dft", "energy_above_hull_meV_per_atom": 6, "magnetic_order": "none"}, "notes_on_the_results": {"notes": ["The bands have a gap of 1.46 eV, against a gap of 1.46 eV without spin–orbit coupling.", "Within 0.3 eV of their top, the valence bands have maxima at the zone-boundary point k = (0, 0.5, 0) (one valley), at Γ (one valley, 0.11 eV lower), at Γ (one valley, 0.18 eV lower), at Γ (one valley, 0.24 eV lower) and further off at other points. Here k is in the reciprocal axes of the conventional cell. Valleys with a barrier of under 15 meV between them count as one.", "The undoped values hang on the gap, and the coefficient above all on the assumption that electrons and holes have the same relaxation time. At 900 K they hold only for a perfect crystal, since a real one's defects can outnumber so few carriers. At 300 and 600 K the gap is too wide for the sums to give them.", "The highest power factor is sought among the dopings of 10¹⁷ to 10²¹ per cm³ that give the coefficient the carriers' own sign, and leave the Fermi level within 0.5 eV of the gap. At 600 and 900 K it is still rising at one of those limits. At 300 K its coefficient is under 100 μV/K in size, so the carriers' own conduction of heat would leave a poor thermoelectric."], "on_the_method": {"known_error": "In our only tests with gaps over 1 eV in r²SCAN, on three oxides and TiCoSb, whose gaps reach 2.2 eV, it fell short of all 14 measured coefficients, typically by a third."}}, "run_times": {"this_property": ["r²SCAN+SOC single point with band energies, 3 runs (16 atoms, 36 k-points): from 80 s (bands at 61 k-points) to 4.5 min (bands at 186 k-points) on 16 vCPUs (AMD EPYC), summing to 7.2 min.", "BoltzTraP2, band interpolation and Boltzmann transport (16 atoms, 24 bands, 298 irreducible k-points): 6 s on 4 vCPUs (AMD EPYC).", "BoltzTraP2, band interpolation and search for valleys (16 atoms, 24 bands, 298 irreducible k-points): 4 s on 4 vCPUs (AMD EPYC).", "Together these used 1.9 vCPU-hours."]}}